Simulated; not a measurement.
{"formula": "Gd2W3O12", "space_group": "C2/c", "property": "lattice thermal conductivity", "of": {"temperature_K": 600}, "method": {"name": "the phonons' Boltzmann equation with three-phonon, four-phonon and isotope scattering but none by spins, and wave-like tunnelling between branches, on forces from r²SCAN", "program": "The DFT code, phono3py 4.13 and FourPhonon 1.3, with our own scripts for the force constants", "known_error": "In our test of r²SCAN near 300 K on 7 crystals with such strongly damped phonons, it was typically a factor of 1.4 from the measured value, and mostly too low. None of those was a metal or a magnet, or held hydrogen."}, "notes": ["The crystal is taken as perfectly ordered, and any mixing of its elements on one kind of site, as in a solid solution, would usually lower the conductivity, and greatly if their masses differ widely.", "The conductivity is a mean over directions, for the perfect lattice as it is at 0 K, whether or not that survives to this temperature.", "The force constants were fitted to the forces in 70 randomly displaced supercells, with Born charges found by perturbation theory with PBEsol+U, on the crystal as relaxed in that, with a U of 6.2 eV on W.", "The forces are those of the ferromagnetic state that was calculated, at 0 K. Heat that the spins carry is left out, and so is their scattering of phonons. That scattering would lower the lattice's part, above all where the spins are disordered. In our test at 300 K, MnF₂, MnO and MnTe, and NiO and Fe₂O₃ with a U, came out at 0.7 to 1.4 times their measured conductivities, but Cr₂O₃ at 3.4 times.", "The strongest bonds set the cubic forces' share, which says little of a loosely held atom.", "The carriers' medians are weighted by the heat that each mode carries, and that of the free path needn't be the product of the other two. These medians follow whichever modes still carry the heat, so more scattering can raise them.", "Branches are counted from the lowest at each wavevector.", "The phonons' mesh has 250 wavevectors, and a listed mode's share of the heat is that of all its equivalent wavevectors together. The modes nearest Γ also stand for the longer waves that the mesh misses, so their shares, and those of the lowest frequencies, depend on the mesh.", "Tunnelling between branches is in the conductivity, and is left out of the shares of the heat and of the medians.", "An element's sites are numbered in the order in which the structure lists them.", "The heat capacity and the diffusivity too are the vibrations' alone.", "Wavevectors q are in the reciprocal axes of the conventional cell.", "The values leave out spin–orbit coupling.", "The remaining notes are on the crystal's structure and ground state.", "In a wide-gap oxide of Ti, V, Nb, Ta, Mo or W, the gap in r²SCAN is typically 0 to 15% below the measured edge of absorption, by our tests.", "r²SCAN can choose the wrong magnetic order, or give one to a crystal that really has none."], "caution": "Some of these results are doubtful; see the notes after them.", "structure": {"cell": {"a": 7.67, "b": 11.437, "c": 11.44, "beta": 109.84}, "sites": [["Gd", "8f", 0.1779, 0.1267, 0.0933], ["W", "4e", 0, 0.8816, 0.25], ["W", "8f", 0.1564, 0.3574, 0.5516], ["O", "8f", 0.0132, 0.041, 0.891], ["O", "8f", 0.0722, 0.2986, 0.9587], ["O", "8f", 0.1125, 0.2128, 0.4228], ["O", "8f", 0.1382, 0.4665, 0.4412], ["O", "8f", 0.1967, 0.2081, 0.7798], ["O", "8f", 0.2253, 0.4301, 0.6985]], "relaxed_in": "r²SCAN", "starting_structure": "a calculated one from the Materials Project"}, "values": {"conductivity_W_per_m_K": 1.3, "conductivity_by_axis_W_per_m_K": {"a": 1.3, "b": 1.3, "c": 1.2}, "isotopically_pure_conductivity_W_per_m_K": 1.3, "conductivity_in_100_nm_grains_W_per_m_K": 1.2, "conductivity_by_axis_within_one_100_nm_grain_W_per_m_K": {"a": 1.2, "b": 1.2, "c": 1.1}, "frequency_below_which_heat_is_carried_in_100_nm_grains_cm-1": {"50%": 48, "90%": 670}, "percent_of_heat_by_the_lowest_three_branches_in_100_nm_grains": 53, "lattice_thermal_diffusivity_mm2_per_s": 0.48, "isochoric_heat_capacity_MJ_per_m3_K": 2.72, "heat_carriers": {"median_free_path_nm": 7.8, "median_speed_km_per_s": 2.0, "median_lifetime_ps": 3.5, "percent_of_heat_capacity_that_carries_half_the_heat": 0.65}, "frequency_below_which_heat_is_carried_cm-1": {"50%": 42, "90%": 447}, "percent_of_heat_by_frequency_cm-1": {"0 to 100": 74, "100 to 200": 8, "200 to 300": 4, "300 to 400": 3, "400 to 500": 2, "500 to 600": 0, "600 to 700": 2, "700 to 800": 3, "over 800": 4}, "percent_of_heat_by_branch": {"1": 19, "2": 22, "3": 18, "4": 5, "5": 4, "6": 1, "7 to 102": 31}, "modes_that_carry_the_most_heat": [{"branch": 3, "at": "q = (0, 0, 1/5)", "equivalent_wavevectors": 2, "frequency_cm-1": 27, "speed_km_per_s": 4.2, "lifetime_ps": 13, "percent_of_heat": 3.4}, {"branch": 3, "at": "q = (0, 1/5, 0)", "equivalent_wavevectors": 2, "frequency_cm-1": 23, "speed_km_per_s": 3.7, "lifetime_ps": 16, "percent_of_heat": 2.9}, {"branch": 3, "at": "q = (0, 1/5, 1/5)", "equivalent_wavevectors": 4, "frequency_cm-1": 34, "speed_km_per_s": 3.5, "lifetime_ps": 6.6, "percent_of_heat": 2.2}, {"branch": 2, "at": "q = (1/5, 1/5, 0)", "equivalent_wavevectors": 4, "frequency_cm-1": 27, "speed_km_per_s": 2.4, "lifetime_ps": 12, "percent_of_heat": 2.2}, {"branch": 2, "at": "q = (0, 1/5, 1/5)", "equivalent_wavevectors": 4, "frequency_cm-1": 21, "speed_km_per_s": 2.4, "lifetime_ps": 14, "percent_of_heat": 2.1}, {"branch": 1, "at": "q = (0, 0, 1/5)", "equivalent_wavevectors": 2, "frequency_cm-1": 12, "speed_km_per_s": 2.0, "lifetime_ps": 34, "percent_of_heat": 2.0}, {"branch": 2, "at": "q = (1/5, 1/5, −1/5)", "equivalent_wavevectors": 4, "frequency_cm-1": 27, "speed_km_per_s": 2.3, "lifetime_ps": 12, "percent_of_heat": 2.0}, {"branch": 1, "at": "q = (1/5, 1/5, 0)", "equivalent_wavevectors": 4, "frequency_cm-1": 25, "speed_km_per_s": 2.3, "lifetime_ps": 9.7, "percent_of_heat": 1.7}], "heat_capacity_weighted_anharmonic_linewidth_percent_of_frequency": 5.7, "cubic_forces_at_classical_thermal_displacements_percent_of_harmonic": 19, "four_phonon_percent_of_heat_carrying_phonons_scattering": 12, "tunnelling_percent_of_conductivity": 43}, "ground_state": {"method": "r²SCAN", "program": "dft", "energy_above_hull_meV_per_atom": 0, "magnetic_order": "ferromagnetic", "kind_of_order_is_decided_in_this_method": false}, "notes_on_the_results": {"notes": ["The conductivity would be 8% higher without four-phonon scattering, and unchanged in the relaxation-time approximation.", "Our own correction for the longest sound waves, which phono3py's mesh samples poorly, gives 8% of the conductivity.", "The grains' walls are taken to scatter every phonon. The conductivity in grains includes 0.56 W/(m K) of tunnelling, which was calculated again with the walls' scattering added to the modes' widths. The values by axis within one grain include tunnelling.", "Tunnelling isn't calculated again for the mean values without four-phonon scattering and with one isotope of each element, but is held at 0.55 W/(m K).", "By the fitted force constants, the lowest optical mode at Γ is 40 cm⁻¹, moving the atoms mostly along a, with 51% of its kinetic energy on W (44% on W2), 32% on Gd and 18% on O; and the lowest mode of the waves that double the cell, at q = (0, 0, 1/2), is 28 cm⁻¹, moving the atoms mostly along a, with 54% of its kinetic energy on W (36% on W2 and 18% on W1), 28% on Gd and 18% on O. Under 40 cm⁻¹ the fit can be off by tens of cm⁻¹, and can hide a weak instability. A mode can be low because its atoms are heavy, so these shares needn't show which atom is held most loosely.", "At 600 K its phonons are strongly damped. Heat then also shifts their frequencies, which is left out, and can change the value by a third or more.", "A separate calculation of its harmonic spectrum, by frozen waves, found no imaginary mode at its own wavevectors.", "The remaining notes are on the crystal's structure and ground state.", "Learned potentials relaxed some other structures of this formula and put them higher, and DFT didn't calculate them, so one may still be lower.", "The magnetic order is undecided, since the lowest states are too close to rank with confidence.", "The gap depends on the order: in r²SCAN and on the same k-points, another state, with opposed spins and no net moment, has a gap that is 0.05 eV wider."]}, "run_times": {"this_property": ["Drawing of randomly displaced supercells: 3 s on 4 vCPUs (AMD EPYC).", "r²SCAN single point, 74 runs (spin-polarised): from 23 s (102 atoms, 2 k-points) to 3.9 min (170 atoms, 6 k-points) on 16 vCPUs, summing to 92 min.", "PBEsol+U single point (34 atoms, 24 k-points, spin-polarised): 16 s on 4 vCPUs (AMD EPYC).", "PBEsol+U single point (34 atoms, 96 k-points, spin-polarised): 30 s on 16 vCPUs (Intel Xeon).", "PBEsol+U relaxation (34 atoms, 24 k-points, spin-polarised, 7 steps): 13 s on 16 vCPUs (AMD EPYC).", "PBEsol+U single point with band energies, 3 runs (34 atoms, 96 k-points, spin-polarised): from 53 s (bands at 48 k-points) to 71 s (bands at 10 k-points) on 16 vCPUs (Intel Xeon), summing to 3.2 min.", "PBEsol+U DFPT permittivity and Born charges with their ground state (34 atoms, 24 k-points, further k-points of its own for the field's response, spin-polarised): 2.3 min on 16 vCPUs (Intel Xeon).", "phono3py and FourPhonon, phonon Boltzmann transport with three-phonon scattering and randomly sampled four-phonon processes, after a fit of force constants to given forces (34 atoms, 250 three-phonon q-points): 19 min on 16 vCPUs (Intel Xeon).", "Together these used 31 vCPU-hours."]}}